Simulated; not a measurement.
{"formula": "SrGa2O4", "space_group": "P2_1/c", "property": "the electronic and static permittivities, Born charges and optical vibrations at Γ", "method": {"name": "the dielectric response, starting from the crystal as relaxed in PBEsol", "program": "our DFT code", "run_in": "PBEsol", "as_run": ["Our DFT code calculated the response to a field and the vibrations at Γ by perturbation theory in PBEsol, for the relaxed crystal."], "by_quantity": ["birefringence: PBEsol, of the electrons alone, at long wavelengths; in size", "refractive index: PBEsol, of the electrons alone, at long wavelengths"], "in_general": "Perturbation theory gives the electronic permittivity and, except in most magnets, the Born charges. Where it can't take the ground state's functional, another stands in. Harmonic vibrations give the ions' part. Against measurements, r²SCAN's electronic permittivity was typically 5% off (HSE06's 2%), at worst 31% high or 66% low, and the top frequency 3%. Across 120 crystals, r²SCAN's static permittivity was typically 4% off below 20, and 21% above. Our DFT code gives the electrons' response and force constants. A repeat uses VASP. Our own scripts take slopes where runs give only forces or Berry phases, impose symmetry and sum rules, find the modes, and apply Gonze and Lee's formulas."}, "notes": ["Our DFT code calculated the response to a field and the vibrations at Γ by perturbation theory in PBEsol, for the relaxed crystal."], "structure": {"cell": {"a": 8.351, "b": 8.969, "c": 10.675, "beta": 94}, "sites": [["Sr", "4e", 0.0036, 0.212, 0.3688], ["Sr", "4e", 0.4635, 0.7366, 0.1511], ["Ga", "4e", 0.177, 0.0558, 0.1402], ["Ga", "4e", 0.2216, 0.5644, 0.3699], ["Ga", "4e", 0.294, 0.108, 0.6207], ["Ga", "4e", 0.3043, 0.5941, 0.8903], ["O", "4e", 0.0225, 0.0135, 0.8188], ["O", "4e", 0.1497, 0.2441, 0.075], ["O", "4e", 0.2163, 0.5662, 0.043], ["O", "4e", 0.2267, 0.7498, 0.2912], ["O", "4e", 0.2599, 0.5876, 0.5403], ["O", "4e", 0.2817, 0.0816, 0.2994], ["O", "4e", 0.3557, 0.0581, 0.786], ["O", "4e", 0.4899, 0.1625, 0.5649]], "relaxed_in": "PBEsol", "starting_structure": "a calculated one from the Materials Project"}, "values": {"electronic_permittivity": 3.46, "static_permittivity": 10.7, "refractive_index": 1.859, "birefringence": 0.044, "lowest_optical_vibration_at_Γ_in_cm⁻¹": 48, "highest_vibration_at_Γ_without_the_longitudinal_shift_in_cm⁻¹": 744, "highest_vibration_at_Γ_with_the_longitudinal_shift_in_cm⁻¹": 755}, "notes_on_the_results": {"notes": ["Electronic permittivity ε∞, with the ions held: 3.47 along b, and from 3.36 to 3.53 in the plane of a and c, with a mean of 3.46. Well below the gap and above the vibrations, the mean gives a refractive index of 1.859, and the birefringence is 0.044.", "Born charges in e, as means over directions, with their range over an element's sites: Sr +2.51 to +2.52, Ga +2.64 to +2.68, O −1.99 to −1.93.", "Static permittivity, with the ions free and the cell held: 11.2 along b, and from 9.17 to 11.7 in the plane of a and c, with a mean of 10.7. Of the 7.23 that the ions add to the mean, 0.44 comes from the vibration at 82 cm⁻¹ (kinetic energy 55% Sr, 26% O and 18% Ga). The lowest vibration that adds 0.1 or more is at 64 cm⁻¹ (58% Sr, 24% O and 17% Ga), and adds 0.21. The polar vibrations' mean frequency, weighted by what each adds and taken over inverse squares, is 136 cm⁻¹. That leaves out those under 57 cm⁻¹, which together add only 0.10.", "Optical vibrations at Γ, without the longitudinal shift, run from 48 to 744 cm⁻¹, and number 165. The lowest one's kinetic energy is 43% Sr, 30% O and 27% Ga, and the highest one's 94% O. With the field that a long polar wave brings, the highest frequency in any direction is 755 cm⁻¹."]}, "run_times": {"this_calculation": ["Our DFT code, PBEsol DFPT Γ-point phonons, permittivity and Born charges with their ground state (56 atoms, 12 k-points, 12-point k-mesh for the density and further k-points of its own for the field's response): 3.4 min on 16 vCPUs (AMD EPYC)."]}}